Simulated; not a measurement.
{"formula": "MgZnS2", "space_group": "P-4m2", "property": "point defect", "of": {"defect": "F on S's site"}, "method": {"name": "HSE06 supercell at one k-point, with the atoms held where r²SCAN left them after a search in PBEsol, and corrected for its size", "program": "VASP 6.6.1, with our DFT code for the band gap and the permittivities, and pydefect 0.10.1 for the correction", "known_error": "Twenty donors' levels were 0.13 eV from measured ones on average, but the eight deeper than 0.1 eV were 0.3 off and the worst 1.2."}, "notes": ["Charges from +1 to −1 were calculated, in a supercell of 48 atoms whose images lie 10.3 Å apart. There, at one mean-value k-point, away from Γ, VASP relaxed twelve defect structures with PBEsol, and then, with r²SCAN, the best at each charge that the defect held. A relaxation stops, often at its first step in the second functional, once it is predicted to gain under 4 meV more in the first or 8 meV in the second, and that gain is counted. One that runs out of steps may have up to 50 meV left. The size correction (after Kumagai and Oba) uses a static permittivity of 7.2 to 7.5 by axis.", "Only the nearest neighbours are listed, so longer bonds may be left out.", "The remaining notes are on the crystal's structure and ground state.", "The gap in r²SCAN is typically 20 to 30% too narrow, by our tests."], "caution": "Some of these results are doubtful; see the notes after them.", "values": {"host_band_gap_eV": 3.81, "stable_charges": null, "transition_levels": [{"charges": "+1/-1", "above_valence_band_eV": null, "below_conduction_band_eV": null}]}, "structure": {"cell": {"a": 3.901, "c": 5.545}, "sites": [["Mg", "1a", 0, 0, 0], ["Zn", "1c", 0.5, 0.5, 0.5], ["S", "2g", 0, 0.5, 0.2626]], "relaxed_in": "r²SCAN", "starting_structure": "a calculated one from the Materials Project"}, "ground_state": {"method": "r²SCAN", "program": "our DFT code", "energy_above_hull_meV_per_atom": 31, "magnetic_order": "none"}, "notes_on_the_results": {"notes": ["VASP then ran HSE06 on four of the defect's structures and on the perfect cell, with the atoms held. Those are the states that were stable in r²SCAN or might become so, and the hybrid hasn't tested any other charge. The valence-band top is the perfect cell's highest level, moved by r²SCAN's step from its k-point to the true top, and the gap of 3.8 eV is HSE06's by our DFT code.", "As the Fermi level rises through the gap, the defect's charge seems to go from +1 to −1. (+1/−1) isn't settled: at a charge of 0, the study in r²SCAN, with self-interaction taken out, traps its electron, and the hybrid binds it less than that study does, and by under 0.6 eV if at all, on a structure from that study. Whatever that state's energy, the charges +1 and −1 cross 3.08 eV above the valence-band top and 0.73 eV below the conduction-band bottom, so the donor level is at least that deep. The charge of −1 may not be stable at all, since the state at a charge of 0 may lie lower.", "Counting from the valence-band top, the study from r²SCAN's energies, in the same gap, has (+1/0) at 3.01 eV; (0/−1) at 3.03 eV. That study's energy at a charge of 0 isn't plain r²SCAN's, whose self-interaction tends to spread a carrier. The trapped electron's energy is taken from its orbital, as calculated in the same structure without that carrier. Not all of that study's levels are settled.", "At a charge of +1, it has 2 Mg at 1.91 Å, where S had 2 Zn at 2.35 Å and 2 Mg at 2.43 Å (of which 2 Zn are now 3.31 to 3.50 Å away), and lies 0.7 Å off the site. At a charge of −1, it has 2 Mg at 1.87 Å, where S had 2 Zn at 2.35 Å and 2 Mg at 2.43 Å (of which 2 Zn are now 3.07 Å away), and lies 1.4 Å off the site, and 2 Zn atoms have moved 0.7 Å towards the defect's site.", "With self-interaction taken out, the study in r²SCAN traps an electron 0.80 eV from the conduction-band bottom, at a charge of 0. Methods can differ by half an eV or more on such a carrier, even on one structure.", "These further numbers aren't settled. A state at a charge of 0 isn't counted, since a carrier is bound less than in r²SCAN with its self-interaction taken out. If it is counted, then by HSE06's own states, at +1, 0 and −1, the metastable (+1/0) lies 0.30 eV below the conduction-band bottom.", "HSE06 often makes so wide a gap too narrow, by a few tenths of an eV or, in the widest, by over 2 eV, so levels may lie further from one edge or both than is given, and one just inside the true gap may be missed."]}, "run_times": {"this_property": ["Our DFT code, r²SCAN single point (4 atoms, 96 k-points): 4 s on 4 vCPUs (AMD EPYC).", "Our DFT code, HSE06 single point (4 atoms, 64 k-points): 4 s on 16 vCPUs (AMD EPYC).", "Our DFT code, r²SCAN single point with band energies (4 atoms, 216 k-points, bands at 4 k-points): 5 s on 4 vCPUs (Intel Xeon 6975P-C).", "Our DFT code, r²SCAN DFPT Γ-point phonons, permittivity and Born charges with their ground state (4 atoms, 96 k-points, further k-points of its own for the field's response): 24 s on 4 vCPUs (Intel Xeon 6975P-C).", "pydefect, finite-size charge corrections, 17 runs: 2 to 5 s each on 4 vCPUs, summing to 41 s.", "Its runs, timed or not, include those on the perfect crystal, and the semilocal search for the defect's structures."]}}